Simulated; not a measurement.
{"formula": "CaMgSi", "space_group": "Pnma", "property": "Seebeck coefficient against doping and temperature", "of": {"carriers": "holes"}, "method": {"name": "Boltzmann equation at a constant relaxation time, on r²SCAN's bands with spin–orbit coupling", "program": "The DFT code and BoltzTraP2 26.3.1", "known_error": "In our tests on 18 doped crystals with gaps under 1 eV in r²SCAN, it missed 76 measured coefficients by 24 μV/K in the median, and nine in ten by under 100. Our checks add no k-points between the lines that a note describes, so a value can occasionally be off by several times what they show, above all where many bands cross near an edge, as in a supercell."}, "notes": ["Each mass is that of one parabolic band with as many holes and the same conductivity or Seebeck coefficient. Those are of the holes alone, and count the undoped crystal's own among them.", "The values without an axis are for grains of all orientations side by side.", "While one sign of carrier conducts, the coefficient depends on how the relaxation time changes with energy, and not on its length. The second set of values has scattering in proportion to the density of states, which in doped crystals missed measurements by more, nearly always falling short, and sometimes had the wrong sign.", "Doping only moves the Fermi level in the static crystal's bands, which is crude at 10²¹ per cm³. Phonon drag and polarons are left out, and whether the crystal can be so doped or so heated isn't calculated."], "caution": "Some of these results are doubtful; see the notes after them.", "values": {"net_doping_per_cm3": [1e+18, 1e+19, 1e+20, 1e+21], "seebeck_coefficient_microvolt_per_K": {"300 K": [182, 190, 84, 36], "600 K": [-12, 80, 151, 70], "900 K": [-24, 2, 146, 99]}, "seebeck_coefficient_with_scattering_by_density_of_states_microvolt_per_K": {"300 K": [260, 134, 20, 8], "600 K": [127, 134, 63, 15], "900 K": [82, 87, 86, 24]}, "seebeck_coefficient_by_axis_microvolt_per_K": {"a": {"300 K": [304, 179, 59, 30], "600 K": [null, 178, 120, 57], "900 K": [92, 107, 147, 80]}, "b": {"300 K": [null, 230, 126, 38], "600 K": [null, null, 189, 76], "900 K": [-97, -68, 145, 111]}, "c": {"300 K": [null, 198, 91, 39], "600 K": [null, null, 163, 74], "900 K": [null, null, 147, 103]}}, "conductivity_over_relaxation_time_1e18_per_ohm_m_s": {"300 K": [0.15, 0.8, 6.0, 40], "600 K": [1.4, 1.5, 5.6, 39], "900 K": [4.1, 4.1, 6.2, 38]}, "conductivity_over_relaxation_time_by_axis_1e18_per_ohm_m_s": {"a": {"300 K": [0.25, 1.5, 8.8, 34], "600 K": [1.5, 1.9, 7.6, 34], "900 K": [3.8, 4.0, 7.1, 33]}, "b": {"300 K": [null, 0.31, 4.4, 45], "600 K": [1.3, 1.2, 4.7, 45], "900 K": [4.6, 4.5, 6.0, 44]}, "c": {"300 K": [0.11, 0.54, 4.7, 41], "600 K": [1.3, 1.3, 4.6, 39], "900 K": [3.9, 3.9, 5.5, 37]}}, "undoped_seebeck_coefficient_microvolt_per_K": {"300 K": null, "600 K": -24, "900 K": -27}, "undoped_seebeck_coefficient_with_scattering_by_density_of_states_microvolt_per_K": {"300 K": 249, "600 K": 125, "900 K": 81}, "undoped_seebeck_coefficient_by_axis_microvolt_per_K": {"a": {"300 K": null, "600 K": null, "900 K": 91}, "b": {"300 K": null, "600 K": -152, "900 K": -100}, "c": {"300 K": null, "600 K": null, "900 K": null}}, "undoped_conductivity_over_relaxation_time_1e18_per_ohm_m_s": {"300 K": 0.11, "600 K": 1.4, "900 K": 4.1}, "undoped_conductivity_over_relaxation_time_by_axis_1e18_per_ohm_m_s": {"a": {"300 K": 0.15, "600 K": 1.5, "900 K": 3.8}, "b": {"300 K": null, "600 K": 1.3, "900 K": 4.6}, "c": {"300 K": null, "600 K": 1.3, "900 K": 3.9}}, "undoped_carriers_of_each_sign_per_cm3": {"300 K": 8.2e+17, "600 K": 1.2e+19, "900 K": 4.1e+19}, "fermi_level_below_the_valence_band_top_eV": {"300 K": [-0.04, 0.02, 0.14, 0.41], "600 K": [-0.03, -0.01, 0.12, 0.4], "900 K": [-0.02, -0.01, 0.08, 0.37]}, "conductivity_mass_in_electron_masses": {"300 K": [0.34, 0.36, 0.47, 0.7], "600 K": [0.44, 0.44, 0.51, 0.72], "900 K": [0.53, 0.53, 0.56, 0.75]}, "seebeck_mass_in_electron_masses": {"300 K": [0.41, 0.42, 0.63, 1.2], "600 K": [0.56, 0.57, 0.7, 1.2], "900 K": [0.74, 0.75, 0.81, 1.2]}, "highest_power_factor_over_relaxation_time_1e10_W_per_m_K2_s": {"300 K": 5.3, "600 K": 19, "900 K": 37}, "doping_at_that_power_factor_per_cm3": {"300 K": 1e+21, "600 K": 1e+21, "900 K": 1e+21}, "seebeck_coefficient_at_that_power_factor_microvolt_per_K": {"300 K": 36, "600 K": 70, "900 K": 99}, "with_a_coefficient_of_at_least_100_microvolt_per_K": {"highest_power_factor_over_relaxation_time_1e10_W_per_m_K2_s": {"300 K": 3.6, "600 K": 17, "900 K": 37}, "doping_at_that_power_factor_per_cm3": {"300 K": 5e+19, "600 K": 4e+20, "900 K": 1e+21}, "seebeck_coefficient_at_that_power_factor_microvolt_per_K": {"300 K": 100, "600 K": 100, "900 K": 101}}, "gap_of_these_bands_eV": 0.15}, "structure": {"cell": {"a": 7.473, "b": 4.426, "c": 8.272}, "sites": [["Ca", "4c", 0.0189, 0.25, 0.1811], ["Mg", "4c", 0.1435, 0.25, 0.5639], ["Si", "4c", 0.271, 0.25, 0.8861]], "relaxed_in": "r²SCAN", "starting_structure": "a measured one from the Crystallography Open Database"}, "ground_state": {"method": "r²SCAN", "program": "dft", "energy_above_hull_meV_per_atom": 0, "magnetic_order": "none"}, "notes_on_the_results": {"notes": ["The undoped crystal's own electrons and holes change the coefficient by 10 μV/K or more up to 10¹⁸ per cm³ at 300 K, up to 10¹⁹ at 600 K and up to 10²⁰ at 900 K, and the second set's often at heavier doping and lower temperature too. Those values, of which some even have their sign reversed, hang on the gap, and on giving electrons and holes the same relaxation time. r²SCAN usually makes a gap too narrow. HSE06 gives these bands a gap of 0.29 eV.", "The bands have a gap of 0.15 eV, against a gap of 0.16 eV without spin–orbit coupling.", "Within 0.3 eV of their top, the valence bands have maxima at Γ (one valley) and at Γ (one valley, 0.12 eV lower).", "The sums count the calculated bands' states within 1.2 eV of the band edges, with BoltzTraP2's limit on the Fermi function's argument (fd._FD_XMAX) set to 60. For the second set, our script finds the mean squared velocity at each energy in bins of 0.005 meV, on up to eight randomly shifted k-meshes.", "BoltzTraP2 interpolated the bands from 1,318 k-points that symmetry leaves distinct, and misses further points near the edges by about 2 meV. The crystal's lattice planes lie up to 8.3 Å apart, so each k-point near a band edge was put on a line of 12 across the zone, at right angles to those planes. As a check, the sums were repeated with lines of half as many, and with a Fourier series that is smoother from one line to the next, and on a coarser mesh of the interpolated bands, each time with other random shifts. That changes the given tables of Seebeck coefficients and conductivities by 5% or less, with a coefficient's size taken as at least 86 μV/K and at most 500. Any that it changes by over 5%, or doesn't give, is null, as is an axis's coefficient wherever its conductivity is. So is any mass or power factor that rests on one, or itself changes by over 10%, or whose best doping isn't settled.", "The undoped values hang on the gap, and the coefficient above all on the assumption that electrons and holes have the same relaxation time. At 600 and 900 K the two sets disagree even in its sign, so the bands alone don't settle it.", "The highest power factor is sought among the dopings of 10¹⁷ to 10²¹ per cm³ that give the coefficient the carriers' own sign, and leave the Fermi level within 0.5 eV of the gap. At 300, 600 and 900 K it is still rising at one of those limits. At 300, 600 and 900 K its coefficient is under 100 μV/K in size, so the carriers' own conduction of heat would leave a poor thermoelectric.", "The remaining notes are on the crystal's structure and ground state.", "Learned potentials relaxed some other structures of this formula and put them higher, and DFT didn't calculate them, so one may still be lower.", "In r²SCAN, a gap as narrow as this crystal's is often half the real one, or less."]}, "run_times": {"this_property": ["r²SCAN+SOC single point with band energies, 8 runs (12 atoms, 72 k-points): from 15 s (bands at 36 k-points) to 4.8 min (bands at 208 k-points) on 16 vCPUs, summing to 16 min.", "BoltzTraP2, band interpolation and Boltzmann transport, 4 runs (12 atoms, 10 bands): from 25 s to 54 s (both of those: 1,318 irreducible k-points) on 4 vCPUs (AMD EPYC), summing to 2.5 min.", "BoltzTraP2, band interpolation and search for valleys (12 atoms, 10 bands, 492 irreducible k-points): 10 s on 4 vCPUs (AMD EPYC).", "Together these used 4.5 vCPU-hours."]}}